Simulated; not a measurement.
{"formula": "ThOSe", "space_group": "P4/nmm", "property": "relaxed structure and ground state", "method": {"name": "rVV10", "program": "VASP 6.6.1", "in_general": "The crystal is relaxed with density functional theory in VASP, a plane-wave PAW code, using rVV10, a nonlocal van der Waals functional, with spin. DFT starts from a learned potential's guess (PET-MAD or PET-OMat) where that lies near the starting structure, and from the starting structure too where the guess goes far. A few collinear magnetic orders are tried wherever a moment survives, and the relaxation keeps the starting symmetry unless such an order lowers it. All this is at 0 K, for perfectly ordered crystals, without zero-point energy, spin–orbit coupling or a Hubbard U. VASP gives the energies, forces and stresses, and our own optimiser moves the atoms and the cell, with the stress corrected for the finite cutoff."}, "notes": ["Thorium has no stable isotope, so this crystal is radioactive."], "structure": {"origin_choice": 2, "cell": {"a": 4.077, "c": 7.177}, "sites": [["Th", "2c", 0.25, 0.25, 0.1872], ["O", "2a", 0.75, 0.25, 0], ["Se", "2c", 0.25, 0.25, 0.6367]], "relaxed_in": "rVV10", "starting_structure": "a measured one from the Crystallography Open Database", "before_relaxation": {"space_group": "P4/nmm", "origin_choice": 2, "cell": {"a": 4.018, "c": 7.02}, "sites": [["Th", "2c", 0.25, 0.25, 0.1896], ["O", "2a", 0.75, 0.25, 0], ["Se", "2c", 0.25, 0.25, 0.6367]]}}, "values": {"volume_Å3_per_atom": 19.88, "density_g_per_cm3": 9.1, "formation_energy_eV_per_atom": -3.037, "band_gap_eV": 0.89, "least_direct_gap_eV": 0.89, "magnetic_order": "none"}, "measured": ["Measured at 100 K: a = 4.018 Å and c = 7.020 Å (Koscielski et al., Inorganic Chemistry, 2012; COD 4329800). The relaxed volume is 5.3% larger. In the measured cell, the relaxed fractional coordinates put every atom within 0.02 Å of its measured place."], "notes_on_the_results": {"notes": ["Relaxed ThOSe: space group P4/nmm, 6 atoms in the primitive cell, 19.88 Å³ per atom, 9.10 g/cm³", "Neighbours: Th has 4 O at 2.44 Å and 5 Se (4 at 3.15 and 1 at 3.23 Å) [1 more Se at 3.95 Å]. O has 4 Th at 2.44 Å. Se has 5 Th (4 at 3.15 and 1 at 3.23 Å). The shortest Th–Th distance is 3.94 Å.", "Formation energy: −3.037 eV per atom, from fcc Th (space group Fm-3m), O₂ molecules and trigonal Se (space group P3_121).", "Magnetism: no moments survive from a start with parallel spins.", "Band gap (rVV10): 0.89 eV, direct, at Γ."]}, "run_times": {"this_calculation": ["VASP, rVV10 single point, 3 runs (6 atoms): from 50 s (150 k-points) to 75 s (256 k-points) on 16 vCPUs, summing to 3.0 min.", "The learned potential PET-OMat, finite-difference Hessian to precondition DFT's relaxation (6 atoms): 8 s on 4 vCPUs (AMD EPYC).", "VASP, rVV10 relaxation (6 atoms, 72 k-points, 4 steps): 76 s on 16 vCPUs (AMD EPYC).", "VASP, rVV10 single point with band energies (6 atoms, 150 k-points, bands at 126 k-points): 65 s on 16 vCPUs (Intel Xeon).", "Together these used 86 vCPU-minutes."]}}